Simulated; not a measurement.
{"fragment": "CH2CHC(O)CHCCC", "formula": "C7H4O", "face": "Ir(211)", "about": "Part of a network of reactions for the thermal atomic layer deposition of Ir on itself. The slab was cut from the crystal at rev-vdW-DF2's lattice (a = 3.859 Å), and is 8.5 Å thick, with its lowest 50% of atoms held. It has (111) terraces three atoms wide, between (100) steps. In rev-vdW-DF2's tests of this slab with Cl, CO and an adatom, a finer k-mesh than the energies' moved an energy of adsorption by up to 0.008 eV (0.4%), a wider cell (where the site was the same) by 0.009 eV (0.5%), and more held layers by 0.02 eV (1.2%), where the percentages are of those energies' mean size.", "method": "Plane-wave PAW DFT. rev-vdW-DF2 made the structures and vibrations, from starts that learned potentials proposed, and r²SCAN+rVV10, optB88-vdW and RPBE are single points on those structures. optB88-vdW is close kin to rev-vdW-DF2, so their agreement shows little, and RPBE has no dispersion, so it binds large fragments too weakly. A star marks what is adsorbed. Each fragment is alone in its cell on a clean face, where a film that grows is crowded and rough. Energies are electronic, with no zero-point energy unless they say so. The slab is Ir72, with its lowest 36 atoms held, in a cell of 1.09 nm² by 25 Å, with a dipole correction. Its k-mesh is 2×2 shifted for structures and 3×3 shifted for energies, which are extrapolated from a Gaussian smearing of 0.2 eV. Each energy had a search for lower electronic states. rev-vdW-DF2's also tested for a magnet, and the other methods have spin only where it found one. Free molecules and solids were relaxed in rev-vdW-DF2 too, in cells and meshes of their own, and each method has one cutoff for them and the slab. Atoms count as bonded within 1.22 times the sum of their covalent radii plus 0.1 Å, and hollows of different stacking aren't told apart. Wavenumbers are with the slab held still, so by the reduced mass the stretch of a bond to one of its atoms is too low, by up to about half where that atom is much the lighter.", "search": "The learned potential PET-MAD relaxed 112 starts, which were made by docking it at random sites. It then tried 96 changes to the lowest. Another learned potential relaxed 144 more starts. DFT relaxed 5 of the proposed structures.", "known_errors": ["Against 9 binding energies of H, O and small molecules on Ru, Rh and Ir, derived from measurements, the mean absolute error was 0.33 eV (29% of the mean size) in rev-vdW-DF2, 0.49 (43%) in r²SCAN+rVV10, 0.33 (29%) in optB88-vdW and 0.29 (25%) in RPBE. In rev-vdW-DF2, all of them were too strong. RPBE's error is mostly that of NH₃ and two alkanes, which it binds too weakly or not at all. In rev-vdW-DF2, 7 differences between them of over 0.2 eV (0.61 on average) were 25% off, and 100% had the right sign. So rev-vdW-DF2 missed our pass mark (0.2 eV and 25%, with differences under 50% off and 85% right in sign). Trends between faces are barely tested. No measured case had a halogen, a precursor or a large ligand, or was on Mo or a compound.", "A random 75 early fragments were searched again, about three times as hard and from another seed. In rev-vdW-DF2 that found a state over 0.1 eV lower (3% of a mean formation energy) in 6 of them, by at most 0.8 eV. The larger ones among them had had about 50 to 65 starts on PET-MAD, where later ones have 112."], "first_starts_that_became_something_else_on_PET-MAD": {"cyclo[C(O)CH(CH2)CCCCH]*": 1, "CH2CC(O)CHCCC* + H*": 1, "cyclo[C(O)CHCCCCH2CH]*": 1, "CH2CHC(O)CCCC* + H*": 1, "others": 3}, "formation_energy_eV": {"reaction": "7 CH4(g) + H2O(g) → CH2CHC(O)CHCCC* + 13 H2(g)", "rev-vdW-DF2": 7.09, "r²SCAN+rVV10": 7.68, "optB88-vdW": 7.28, "RPBE": 9.89, "range": "2.80 eV, 35% of their mean size (0.59 eV without RPBE)", "signs": "agree"}, "in_rev-vdW-DF2": {"bonded": "C to 2 Ir (×2); C to 1 Ir (×4); O to 1 Ir", "bonds_to_the_slab_Å": {"C1–Ir(s)": [1.94, 2.02], "C2–Ir(s)": [2.06], "C3–Ir(s)": [2.05, 2.33], "C4–Ir(s)": [2.24], "O7–Ir(s)": [2.05], "C8–Ir(s)": [2.17], "C10–Ir(s)": [2.16]}, "own_bonds_Å": {"C1–C2": 1.39, "C2–C3": 1.41, "C3–C4": 1.43, "C4–C6": 1.47, "C6–O7": 1.3, "C6–C8": 1.46, "C8–C10": 1.43}, "bader_charge_e": -0.95, "bader_charges_e": {"C1": -0.29, "C2": -0.21, "C3": -0.14, "C4": -0.07, "C6": 0.71, "O7": -1.04, "C8": -0.1, "C10": -0.09}, "work_function_eV": {"clean": 5.53, "with_it": 4.96}, "d_band_centre_of_the_bonded_atoms_when_clean_eV": -2.05, "largest_move_of_a_slab_atom_Å": 0.22, "wavenumbers_cm-1": "114 137 175 207 286 321 351 372 386 397 431 462 497 526 613 617 638 757 808 846 855 903 940 1012 1100 1146 1165 1297 1344 1375 1438 1471 3039 3039 3073 3126", "poses_and_their_eV_above_it_on_the_structures_mesh": [["C to 2 Ir (×2); C to 1 Ir (×4); O to 1 Ir", 0.0], ["C to 3 Ir; C to 2 Ir (×2); C to 1 Ir (×4); O to 1 Ir", 0.36], ["C to 2 Ir (×2); C to 1 Ir (×3); O to 1 Ir", 0.37], ["C to 2 Ir; C to 1 Ir (×5); O to 1 Ir", 0.47]], "structure_Å": "C1 0.00 0.00 0.82; C2 0.28 1.33 0.52; C3 0.74 2.62 0.87; C4 0.12 3.71 1.55; H5 -0.87 3.55 2.00; C6 0.86 4.92 1.93; O7 2.16 4.90 2.01; C8 0.14 6.17 2.17; H9 -0.91 6.10 2.47; C10 0.83 7.42 2.12; H11 0.31 8.31 2.49; H12 1.92 7.44 2.22; Ir(s) -1.86 -0.11 0.06; Ir(s) 0.34 -1.76 0.08; Ir(s) -0.35 1.64 -1.41; Ir(s) 2.20 2.53 -0.57; Ir(s) -0.03 4.24 -0.62; Ir(s) 2.60 5.14 0.03; Ir(s) 0.29 6.86 0.11"}, "run_times": ["a search for a fragment's poses with the learned potential PET-MAD (84 atoms): 1,375 s on 16 vCPUs (Intel Xeon).", "relaxations with a learned potential, and not DFT (84 atoms): 19 s on one shared H100.", "rev-vdW-DF2 relaxation of a slab, 6 runs (72 to 84 atoms): 37 to 362 s each on 16 vCPUs (AMD EPYC, Intel Xeon).", "rev-vdW-DF2 single point on a slab, with a search for lower electronic states, 3 runs (72 to 84 atoms): 23 to 799 s each on 16 vCPUs (AMD EPYC, Intel Xeon).", "r²SCAN+rVV10 single point on a slab, with a search for lower electronic states, 2 runs (72 to 84 atoms): 120 to 576 s each on 16 vCPUs (AMD EPYC, Intel Xeon).", "optB88-vdW single point on a slab, with a search for lower electronic states, 2 runs (72 to 84 atoms): 48 to 141 s each on 16 vCPUs (AMD EPYC, Intel Xeon).", "RPBE single point on a slab, with a search for lower electronic states, 2 runs (72 to 84 atoms): 37 to 295 s each on 16 vCPUs (AMD EPYC, Intel Xeon).", "rev-vdW-DF2 force constants of an adsorbate by finite differences in the DFT code, 2 runs (84 atoms): 790 to 1,595 s each on 16 vCPUs (AMD EPYC, Intel Xeon)."]}